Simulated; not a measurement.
{"formula": "Mg3BiN", "space_group": "Pm-3m", "property": "band gap", "method": {"name": "HSE06, without phonons or spin–orbit coupling, but for the values that name the coupling", "program": "dft", "known_error": "In our tests on 56 compounds of Tl, Pb or Bi, HSE06 without spin–orbit coupling missed the measured gap by 0.5 eV on average, and was usually too wide."}, "notes": ["The change that spin–orbit coupling makes to the gap is from HSE06 made self-consistent with it.", "In our tests on 16 gaps under 4 eV, HSE06 with the coupling was 0.2 eV narrower than measured on average, and it can be 1 eV narrower in an ionic crystal."], "values": {"band_gap_eV": 1.26, "gap_type": "indirect", "valence_top_at": "Γ", "conduction_bottom_at": "M", "least_direct_gap_eV": 1.47, "least_direct_gap_at": "M", "band_gap_with_spin_orbit_eV": 0.8, "least_direct_gap_with_spin_orbit_eV": 1.09}, "structure": {"cell": {"a": 4.396}, "sites": [["Mg", "3c", 0, 0.5, 0.5], ["Bi", "1a", 0, 0, 0], ["N", "1b", 0.5, 0.5, 0.5]], "relaxed_in": "r²SCAN", "starting_structure": "a calculated one from the Open Quantum Materials Database"}, "ground_state": {"method": "r²SCAN", "program": "dft", "energy_above_hull_meV_per_atom": 0, "band_gap_eV": 1.12, "band_gap_with_spin_orbit_eV": 0.71, "magnetic_order": "none"}, "run_times": {"this_property": ["HSE06 single point with band energies, 2 runs (5 atoms): 6 s (54 k-points, bands at 1 k-point) and 14 s (256 k-points, bands at 3 k-points) on 16 vCPUs (AMD EPYC).", "HSE06+SOC single point with band energies (5 atoms, 54 k-points, bands at 1 k-point): 25 s on 16 vCPUs (AMD EPYC).", "Together these used 12 vCPU-minutes."]}}